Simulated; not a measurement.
{"formula": "Cs2Rb3AtO6", "space_group": "C2/m", "property": "refractive index and optical absorption", "method": {"name": "r²SCAN by independent particles, moved to HSE06's gap, without excitons, local fields, phonons or spin–orbit coupling", "program": "dft", "known_error": "In our tests on 54 crystals with direct gaps over 1.2 eV, it missed the refractive index measured below the gap by 3% on average, while Abbe numbers were about a quarter too high, and absorption near the edge was often only half the measured."}, "notes": ["If p, d or f levels of At form a band edge, spin–orbit coupling mixes them, which can brighten a weak or forbidden transition, though not one that parity forbids.", "The onsets share the error of HSE06's gap. In our tests on 150 semiconductors to which it gave 1 to 4 eV, HSE06 missed the measured gap by 0.3 eV on average, and was up to about 1 eV too narrow in ionic ones.", "The remaining notes are on the crystal's structure and ground state.", "Nearly all the compounds of At from which the hull is built are copies of like elements' compounds, so a missing competing phase is likelier than usual.", "Spin–orbit coupling, left out unless a result names it, is strong in At. In our r²SCAN tests it raised four astatides' formation energies by 0.2 eV per At atom, lowered KAtF₄'s by as much, and narrowed the astatides' gaps by up to 0.9 eV.", "The gap in r²SCAN is typically 20 to 30% too narrow, by our tests."], "structure": {"cell": {"a": 6.894, "b": 11.811, "c": 6.851, "beta": 112.02}, "sites": [["Cs", "4g", 0, 0.3232, 0], ["Rb", "2a", 0, 0, 0], ["Rb", "4h", 0, 0.1653, 0.5], ["At", "2d", 0, 0.5, 0.5], ["O", "4i", 0.3289, 0, 0.6841], ["O", "8j", 0.1886, 0.3789, 0.6853]], "relaxed_in": "r²SCAN", "starting_structure": "a guess, made by putting other elements into another crystal's structure, with its cell estimated from like compounds, by learned potentials and a fit to DFT's volumes"}, "values": {"refractive_index_at_long_wavelengths": 1.8, "electronic_permittivity": 3.25, "refractive_index_at_589_nm": 1.86, "refractive_index_at_589_nm_by_polarisation": {"along a": 1.84, "along b": 1.86, "perpendicular to the ab plane": 1.88}, "birefringence_at_long_wavelengths": 0.029, "birefringence_at_589_nm": 0.04, "abbe_number": null, "onset_of_direct_absorption_at_1_per_μm_eV": 3.03, "onset_above_band_gap_eV": 0.42, "onset_of_direct_absorption_at_10_per_μm_eV": 3.57, "direct_absorption_at_589_nm_per_μm": 0, "efficiency_of_an_ideal_solar_cell_0.5_μm_thick_by_direct_absorption_percent": 4.3}, "ground_state": {"method": "r²SCAN", "program": "dft", "energy_above_hull_meV_per_atom": 0, "magnetic_order": "none"}, "notes_on_the_results": {"notes": ["Every transition is moved up by 1.04 eV, which makes the least direct gap 2.61 eV, as in HSE06. That is also its band gap.", "The transition across r²SCAN's least direct gap, at Γ, is forbidden or nearly so: its Kane energy 2|p|²/m is under 0.01 eV. No transition at that point up to 3.0 eV higher has a mean Kane energy of 1 eV.", "Direct absorption that is under 1 per μm, but can still matter in a thick piece, begins at the least direct gap of 2.61 eV.", "The polarisations' onsets lie close together: their spread, from where one reaches 1 per μm to where all do, is 0.02 eV.", "Up to 10 eV, the mean ε₂, smoothed by 0.1 eV, has peaks of 2.4 at 3.8 eV, 8.8 at 7.7 eV and 3.6 at 8.9 eV.", "The mean index rises by 0.0575 from 656 to 486 nm, for an Abbe number of 14.9, which doesn't count, since the crystal absorbs at or near those wavelengths.", "Sunlight (AM1.5G) offers 4.9 mA/cm² above the band gap of 2.61 eV, of which a film 500 nm thick on a mirror, with no reflection at its front, absorbs 2.1. With only the radiative loss of a perfect absorber with that gap, a film's efficiency would be 4.3%."]}, "run_times": {"this_property": ["HSE06 single point with band energies (12 atoms, 36 k-points, bands at 3 k-points): 26 s on 16 vCPUs (Intel Xeon).", "r²SCAN single point with independent-particle optics, 2 runs (12 atoms, 4×4×4 k-mesh): 23 s (1 k-point for the optics, 21 empty bands) and 12 min (50 empty bands, k·p interpolation between the k-points) on 4 vCPUs (Intel Xeon).", "Together these used 56 vCPU-minutes."]}}